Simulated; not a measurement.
{"formula": "Mg2AgBi", "space_group": "P4/mmm", "property": "optical response and colour of a metal", "method": {"name": "r²SCAN", "program": "dft", "known_error": "In our tests on 21 metals, its reflectance near 633 nm missed the measured one by 4 percentage points in the median, but by 19 to 28 in copper, TiN and AuAl₂, and in an earlier test by 38 in VN."}, "notes": ["The spectrum is that of independent particles, without local fields or spin–orbit coupling. The free electrons' damping isn't calculated, but taken as 0.1 eV. The transitions between bands are smeared by 0.1 eV, and their lifetimes, which would smooth peaks and dips, are left out.", "A reflectance is a flat surface's at normal incidence, and the colour is that of its mirror reflection in daylight. They and ε are means over polarisations. The film is free-standing and has that mean ε, and the sunlight is AM1.5G. The sphere is far smaller than the wavelength, and a value for a range is a mean over photon energy.", "r²SCAN puts the filled d bands of Ag too high, so any transitions from them begin too low, in a true metal by some tenths of an eV.", "The lowest plasmon is taken as the first energy at which ε₁ rises through zero with an ε₂ under 2, or under 5 if that zero is sharp. The strongest peak of energy loss can lie far higher. Over 8 eV ε₁ often grazes zero, so the plasmon can be many eV wide, and another zero could have counted. Its energy hasn't been tested against measurement."], "values": {"unscreened_plasma_energy_of_free_electrons_eV": 6.34, "least_unscreened_plasma_energy_over_polarisations_eV": 5.57, "polarisation_of_plasmon_and_onset": "across c", "lowest_plasmon_eV": 11.98, "interband_onset_eV": null, "reflectance_percent": {"450 nm": 60, "550 nm": 61, "633 nm": 65, "650 nm": 66}, "permittivity_at_633_nm": {"ε1": -10, "ε2": 21}, "interband_ε2": {"0.5 eV": 39, "0.75 eV": 28, "1 eV": 26, "1.25 eV": 29, "1.5 eV": 25, "2 eV": 20, "3 eV": 14, "5 eV": 4.1}, "plasmonic_quality_−ε1/ε2_at_633_nm": 0.49, "colour_CIELAB": {"L*": 83, "a*": 2, "b*": 1, "C*": 3}, "sunlight_absorbed_by_an_opaque_piece_percent": 33, "daylight_through_a_10_nm_film_percent": 22, "width_of_hyperbolic_range_eV": 0.0, "absorption_of_a_small_sphere_in_water_um2_per_um3": {"400 to 700 nm": 15, "700 to 1350 nm": 4.6}, "mean_interband_ε2_from_800_to_2500_nm": 30}, "structure": {"cell": {"a": 4.599, "c": 4.174}, "sites": [["Mg", "2e", 0, 0.5, 0.5], ["Ag", "1a", 0, 0, 0], ["Bi", "1c", 0.5, 0.5, 0]], "relaxed_in": "r²SCAN", "starting_structure": "a calculated one from the Alexandria database"}, "ground_state": {"method": "r²SCAN", "program": "dft", "energy_above_hull_meV_per_atom": 150, "magnetic_order": "none"}, "notes_on_the_results": {"notes": ["The free electrons' plasma energy is 6.34 eV (6.7 across c and 5.6 along c). The plasmon is given for light polarised across c, where the crystal conducts best. With the transitions between bands, the lowest plasmon lies at 11.98 eV, where that polarisation's ε₁ rises through zero and ε₂, with the free electrons' part, is 0.60.", "Up to 8 eV, the mean ε₂ of the transitions between bands has local peaks of 45 at 0.6 eV and 30 at 1.2 eV. For light polarised across c, the ε₂ of the transitions between bands is already over 1 at 0.3 eV, the lowest energy that is looked at, so no onset is given. A clear window, in which it stays under 1 just above the plasmon, is looked for only where the plasmon lies under 5 eV.", "At 633 nm, depending on the polarisation, it reflects 67% across c and 61% along c, a contrast of 6 points.", "The absorption of a small sphere of it in water has no strong, clear peak between 0.5 and 5 eV, but rises to 112 μm² per μm³ by 5 eV. The sphere's plasmon needs ε₁ near −3.5 and a small ε₂.", "From 2.54 eV to 2.97 eV, ε₁ is negative for one polarisation and positive for another. But to count as hyperbolic it has to be larger in size than ε₂ in both, and no such range is 0.05 eV wide. Within that stretch it comes nearest at 2.72 eV, where ε is −11 + 14i across c and 4.7 + 14i along c."]}, "run_times": {"this_property": ["r²SCAN single point with independent-particle optics (4 atoms, 686 k-points, 56 bands, k·p interpolation between the k-points): 58 s on 4 vCPUs (Intel Xeon)."]}}